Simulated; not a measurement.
{"formula": "K2Na(NH2)3", "space_group": "P4_2/m", "property": "effective masses", "method": {"name": "r²SCAN without spin–orbit coupling or phonons, as the bare bands' conductivity masses, averaged over each edge's carriers at 300 K", "program": "The DFT code and BoltzTraP2 26.3.1", "known_error": "We have no test on bands as narrow as its holes', whose masses depend strongly on the functional, and whose real carriers often hop as small polarons, while in our tests the electrons' masses of 12 semiconductors were 8% off HSE06's."}, "notes": ["A carrier's mass is the harmonic mean over directions.", "The distance to the next band is the least at one k-point, among the states within 0.1 eV of the edge.", "A density-of-states mass gives the effective density of states at 300 K, and can lie under the conductivity mass where a band isn't parabolic.", "The remaining notes are on the crystal's structure and ground state.", "The gap in r²SCAN is typically 20 to 30% too narrow, by our tests."], "values": {"electron_mass_mₑ": 0.49, "electron_masses_by_direction_mₑ": {"in the ab plane": 0.49, "along c": 0.5}, "electron_density_of_states_mass_mₑ": 0.49, "effective_density_of_conduction_states_at_300_K_per_cm3": 8.5e+18, "conduction_bottom_at": "Γ", "distance_to_the_next_conduction_band_eV": 1.0, "hole_mass_mₑ": 15, "hole_masses_by_direction_mₑ": {"in the ab plane": 35, "along c": 7.1}, "hole_density_of_states_mass_mₑ": 12, "effective_density_of_valence_states_at_300_K_per_cm3": 1e+21, "valence_top_at": "M", "distance_to_the_next_valence_band_eV": 0.0}, "structure": {"cell": {"a": 6.995, "c": 12.298}, "sites": [["K", "2a", 0, 0, 0], ["K", "2f", 0.5, 0.5, 0.25], ["K", "4i", 0, 0.5, 0.152], ["Na", "4j", 0.3647, 0.3287, 0], ["N", "4j", 0.2749, 0.6599, 0], ["N", "8k", 0.1894, 0.7324, 0.3356], ["H", "8k", 0.0611, 0.668, 0.3521], ["H", "8k", 0.1512, 0.8344, 0.2802], ["H", "8k", 0.2501, 0.2927, 0.4351]], "relaxed_in": "r²SCAN", "starting_structure": "a measured one from the Crystallography Open Database"}, "ground_state": {"method": "r²SCAN", "program": "dft", "energy_above_hull_meV_per_atom": 0, "magnetic_order": "none"}, "run_times": {"this_property": ["r²SCAN single point with band energies, 5 runs (48 atoms, 16 k-points): from 9 s (bands at 21 k-points) to 68 s (bands at 320 k-points) on 16 vCPUs (AMD EPYC), summing to 3.3 min.", "BoltzTraP2, band interpolation and Boltzmann transport (48 atoms, 12 bands, 259 irreducible k-points): 5 s on 4 vCPUs (AMD EPYC).", "Together these used 53 vCPU-minutes."]}}